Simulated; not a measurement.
{"formula": "Sc3NiRh2Ga3", "space_group": "P-62m", "property": "electric field gradients and quadrupole couplings", "method": {"name": "r²SCAN", "program": "our DFT code", "known_error": "In our tests on 74 crystals, 83 quadrupole couplings of various elements lay typically 10% from the measured ones, and within 25% four times in five, though small ones can be far off."}, "notes": ["The gradients are for atoms at rest. Vzz is the tensor's principal value of largest size. A coupling is the size of eQVzz/h, for the isotope's tabulated quadrupole moment Q (Stone, IAEA, INDC(NDS)-0833, 2021).", "The gradient at Ni is less sure than the known error says. In our repeats of gradients over 0.3 × 10²¹ V/m² that passed our other checks, our DFT code's and VASP's sizes differed by over a quarter at 17 of 48 sites of Ni and 12 of 44 of Ir, against 4% of all others."], "caution": "Some of these results are doubtful; see the notes after them.", "values": {"sites": {"Sc": {"Vzz_1e21_V_per_m2": 1.67, "asymmetry": 0.37, "isotope": "45Sc", "quadrupole_coupling_size_MHz": 8.91, "highest_NQR_line_MHz": 1.88}, "Ni": {"Vzz_1e21_V_per_m2": 3.85, "asymmetry": 0.0, "isotope": "61Ni", "quadrupole_coupling_size_MHz": 15.1, "highest_NQR_line_MHz": 7.54}, "Rh": {"Vzz_1e21_V_per_m2": 10.3, "asymmetry": 0.0}, "Ga": {"Vzz_1e21_V_per_m2": 2.31, "asymmetry": 0.35, "Vzz_axis": "along c", "isotope": "69Ga", "quadrupole_coupling_size_MHz": 9.55, "highest_NQR_line_MHz": 4.87}}}, "structure": {"cell": {"a": 7.041, "c": 3.392}, "sites": [["Sc", "3f", 0.4011, 0, 0], ["Ni", "1a", 0, 0, 0], ["Rh", "2d", "1/3", "2/3", 0.5], ["Ga", "3g", 0.7456, 0, 0.5]], "relaxed_in": "r²SCAN", "starting_structure": "a calculated one from the Open Quantum Materials Database"}, "ground_state": {"method": "r²SCAN", "program": "our DFT code", "energy_above_hull_meV_per_atom": 22, "magnetic_order": "none"}, "notes_on_the_results": {"notes": ["By Löwdin's projections, Ga's p orbital along the axis of Vzz holds 0.80 electrons, and the two across it 0.84 each on average. These counts move charge from anions to cations, so they compare only between sites with like neighbours, and to about 0.03 electron. In our tests an imbalance of under 0.2 electron followed the gradient poorly.", "At Sc, Ni and Rh, a coarser mesh of k-points may change the gradient by up to a quarter, or by 0.04 × 10²¹ V/m² where it is small."]}, "run_times": {"this_property": ["Our DFT code, r²SCAN single point with electric field gradients (9 atoms, 3,456 k-points): 29 s on 16 vCPUs (AMD EPYC).", "Our DFT code, r²SCAN single point with electric field gradients (9 atoms, 1,539 k-points): 46 s on 4 vCPUs (AMD EPYC).", "Our DFT code, r²SCAN single point (9 atoms, 735 k-points): 38 s on 4 vCPUs (AMD EPYC).", "Together these used 13 vCPU-minutes."]}}